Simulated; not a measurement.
{"formula": "CaCuPdF6", "space_group": "P4_2nm", "property": "Bader charges", "method": {"name": "r²SCAN+U (U = 3 eV on Cu), with Bader's analysis of the density", "program": "our DFT code", "known_error": "In our tests on over 100 crystals, our DFT code's and VASP's mean charges of an element differed by 0.01 e in the median, and by about 0.3 e at most, in perchlorates, where our DFT code's match a calculation with all the electrons."}, "notes": ["A Bader charge is not an oxidation state: in a salt it's usually smaller, and in an alloy it also counts how the atoms share the space.", "Our own script averages the atoms' charges, and gives any maximum of the density on a bond between two like atoms of a non-metal or metalloid to those atoms.", "The remaining notes are on the crystal's structure and ground state.", "r²SCAN+U can choose the wrong magnetic order, or give one to a crystal that really has none.", "Where Cu is beyond divalent, the gap and the moments can be false: r²SCAN with a U gave both to LaCuO₃, whose films are paramagnetic metals (Wang et al., arXiv:2504.07369, 2025)."], "caution": "The crystal's structure or ground state is in some doubt; see the notes after the results.", "values": {"mean_charges_e": {"Ca": 1.69, "Cu": 1.47, "Pd": 1.33, "F": -0.75}, "mean_basin_volumes_Å3": {"Ca": 11.7, "Cu": 9.0, "Pd": 15.1, "F": 14.4}}, "structure": {"cell": {"a": 4.915, "c": 10.122}, "sites": [["Ca", "2a", 0, 0, 0], ["Cu", "2a", 0, 0, 0.334], ["Pd", "2a", 0, 0, 0.6704], ["F", "4c", 0.1842, 0.1842, 0.4971], ["F", "4c", 0.1935, 0.1935, 0.1777], ["F", "4c", 0.2223, 0.2223, 0.8316]], "relaxed_in": "r²SCAN+U (U = 3 eV on Cu)", "starting_structure": "a calculated one from the Alexandria database"}, "ground_state": {"method": "r²SCAN+U", "program": "our DFT code", "energy_above_hull_meV_per_atom": 68, "magnetic_order": "antiferromagnetic"}, "notes_on_the_results": {"notes": ["The remaining notes are on the crystal's structure and ground state.", "The crystal has moments on Pd, which has no U, and in our tests on such compounds the gap in r²SCAN+U was typically a third of HSE06's."]}, "run_times": {"this_property": ["Our DFT code, r²SCAN+U single point with Bader charges (18 atoms, 192 k-points, spin-polarised): 42 s on 16 vCPUs (AMD EPYC)."]}}